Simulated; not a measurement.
{"fragment": "CCHCCHC", "formula": "C5H2", "face": "Ru(10-11)", "about": "Part of a network of reactions for the thermal atomic layer deposition of Ru on itself. The slab was cut from the crystal at rev-vdW-DF2's lattice (a = 2.711, c = 4.276 Å), and is 6.5 Å thick, with its lowest 50% of atoms held. In rev-vdW-DF2 its surface energy is 10% above that of the lowest face that was tried, (0001). In rev-vdW-DF2's tests of this slab with Cl, CO and an adatom, a finer k-mesh than the energies' moved an energy of adsorption by up to 0.02 eV (1.0%), a wider cell (where the site was the same) by 0.008 eV (0.4%), and more held layers by 0.09 eV (4.8%), where the percentages are of those energies' mean size.", "method": "Plane-wave PAW DFT. rev-vdW-DF2 made the structures and vibrations, from starts that learned potentials proposed, and r²SCAN+rVV10, optB88-vdW and RPBE are single points on those structures. optB88-vdW is close kin to rev-vdW-DF2, so their agreement shows little, and RPBE has no dispersion, so it binds large fragments too weakly. A star marks what is adsorbed. Each fragment is alone in its cell on a clean face, where a film that grows is crowded and rough. Energies are electronic, with no zero-point energy unless they say so. The slab is Ru56, with its lowest 28 atoms held, in a cell of 0.93 nm² by 22.5 Å, with a dipole correction. Its k-mesh is 2×2 shifted for structures and 3×3 for energies, which are extrapolated from a Gaussian smearing of 0.2 eV. Each energy had a search for lower electronic states. rev-vdW-DF2's also tested for a magnet, and the other methods have spin only where it found one. Free molecules and solids were relaxed in rev-vdW-DF2 too, in cells and meshes of their own, and each method has one cutoff for them and the slab. Atoms count as bonded within 1.22 times the sum of their covalent radii plus 0.1 Å, and hollows of different stacking aren't told apart. Wavenumbers are with the slab held still, so by the reduced mass the stretch of a bond to one of its atoms is too low, by up to about half where that atom is much the lighter.", "search": "The learned potential PET-MAD relaxed 112 starts, which were made by docking it at random sites. It then tried 96 changes to the lowest. Another learned potential relaxed 144 more starts. DFT relaxed 5 of the proposed structures.", "known_errors": ["Against 9 binding energies of H, O and small molecules on Ru, Rh and Ir, derived from measurements, the mean absolute error was 0.33 eV (29% of the mean size) in rev-vdW-DF2, 0.49 (43%) in r²SCAN+rVV10, 0.33 (29%) in optB88-vdW and 0.29 (25%) in RPBE. In rev-vdW-DF2, all of them were too strong. RPBE's error is mostly that of NH₃ and two alkanes, which it binds too weakly or not at all. In rev-vdW-DF2, 7 differences between them of over 0.2 eV (0.61 on average) were 25% off, and 100% had the right sign. So rev-vdW-DF2 missed our pass mark (0.2 eV and 25%, with differences under 50% off and 85% right in sign). Trends between faces are barely tested. No measured case had a halogen, a precursor or a large ligand, or was on Mo or a compound.", "A random 75 early fragments were searched again, about three times as hard and from another seed. In rev-vdW-DF2 that found a state over 0.1 eV lower (3% of a mean formation energy) in 6 of them, by at most 0.8 eV. The larger ones among them had had about 50 to 65 starts on PET-MAD, where later ones have 112."], "first_starts_that_became_something_else_on_PET-MAD": {"cyclo[CCCHCCH]*": 3, "CCHCCC* + H*": 2, "[C][CH]1[C]2[CH][C]21*": 1, "cyclo[C(CHC)CCH]*": 1}, "formation_energy_eV": {"reaction": "5 CH4(g) → CCHCCHC* + 9 H2(g)", "rev-vdW-DF2": 4.54, "r²SCAN+rVV10": 5.09, "optB88-vdW": 4.84, "RPBE": 6.34, "range": "1.80 eV, 35% of their mean size (0.55 eV without RPBE)", "signs": "agree"}, "in_rev-vdW-DF2": {"bonded": "C to 4 Ru (×2); C to 1 Ru (×2); C to 2 Ru", "bonds_to_the_slab_Å": {"C1–Ru(s)": [2.08, 2.13, 2.21, 2.24], "C2–Ru(s)": [2.24], "C4–Ru(s)": [2.04, 2.24], "C5–Ru(s)": [2.2], "C7–Ru(s)": [2.08, 2.11, 2.24, 2.28]}, "own_bonds_Å": {"C1–C2": 1.48, "C2–H3": 1.1, "C2–C4": 1.46, "C4–C5": 1.44, "C5–H6": 1.1, "C5–C7": 1.47}, "bader_charge_e": -1.41, "bader_charges_e": {"C1": -0.57, "C2": -0.07, "H3": 0.06, "C4": -0.28, "C5": -0.06, "H6": 0.06, "C7": -0.56}, "work_function_eV": {"clean": 5.2, "with_it": 4.79}, "d_band_centre_of_the_bonded_atoms_when_clean_eV": -1.38, "largest_move_of_a_slab_atom_Å": 0.11, "wavenumbers_cm-1": "210 253 271 350 376 401 430 460 486 547 574 771 830 955 1016 1043 1153 1227 1290 2989 2995", "poses_and_their_eV_above_it_on_the_structures_mesh": [["C to 4 Ru (×2); C to 1 Ru (×2); C to 2 Ru", 0.0], ["C to 4 Ru (×2); C to 1 Ru (×2); C to 2 Ru", 0.08], ["C to 4 Ru (×3); C to 2 Ru (×2)", 0.34], ["C to 3 Ru (×2); C to 1 Ru (×2); C to 2 Ru", 0.36], ["C to 4 Ru; C to 1 Ru (×3); C to 3 Ru", 0.42]], "structure_Å": "C1 0.00 0.00 0.92; C2 -1.05 0.24 1.93; H3 -0.91 0.71 2.91; C4 -2.24 -0.51 1.53; C5 -3.65 -0.60 1.84; H6 -4.08 0.03 2.64; C7 -4.50 -1.38 0.94; Ru(s) 1.41 1.28 -0.20; Ru(s) 1.36 -1.36 -0.22; Ru(s) -1.23 1.42 0.04; Ru(s) -1.25 -1.46 0.01; Ru(s) -3.48 0.02 -0.26; Ru(s) -3.51 -2.77 -0.25; Ru(s) -6.10 -0.02 0.05; Ru(s) -6.11 -2.69 0.10"}, "run_times": ["a search for a fragment's poses with the learned potential PET-MAD (63 atoms): 337 s on 16 vCPUs (AMD EPYC).", "relaxations with a learned potential, and not DFT (63 atoms): 19 s on one shared H100.", "rev-vdW-DF2 relaxation of a slab, 6 runs (56 to 63 atoms): 27 to 122 s each on 16 vCPUs (AMD EPYC, Intel Xeon).", "rev-vdW-DF2 single point on a slab, with a search for lower electronic states, 3 runs (56 to 63 atoms): 19 to 1,162 s each on 16 vCPUs (AMD EPYC, Intel Xeon).", "r²SCAN+rVV10 single point on a slab, with a search for lower electronic states, 2 runs (56 to 63 atoms): 134 to 258 s each on 16 vCPUs (AMD EPYC, Intel Xeon).", "optB88-vdW single point on a slab, with a search for lower electronic states, 2 runs (56 to 63 atoms): 45 to 146 s each on 16 vCPUs (AMD EPYC, Intel Xeon).", "RPBE single point on a slab, with a search for lower electronic states, 2 runs (56 to 63 atoms): 39 to 65 s each on 16 vCPUs (AMD EPYC, Intel Xeon).", "rev-vdW-DF2 force constants of an adsorbate by finite differences in the DFT code, 2 runs (63 atoms): 177 to 764 s each on 16 vCPUs (AMD EPYC, Intel Xeon)."]}